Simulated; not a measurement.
{"formula": "Ba2Be2UO6", "space_group": "R-3m", "property": "effective masses", "method": {"name": "r²SCAN+U without spin–orbit coupling or phonons, as the bare bands' conductivity masses, averaged over each edge's carriers at 300 K", "program": "The DFT code and BoltzTraP2 26.3.1"}, "notes": ["A carrier's mass is the harmonic mean over directions.", "The distance to the next band is the least at one k-point, among the states within 0.1 eV of the edge.", "A density-of-states mass is that of one band with both spins which would hold as many carriers.", "The moments are held in their order, which a real crystal may have lost at 300 K. Another order, even of nearly the same energy, can halve or double a heavy mass.", "These masses can depend strongly on the U, and with the same U two codes differed by a quarter in one of our tests. Real carriers in such a crystal may hop as small polarons, which are left out.", "In reality an actinide's 5f bands are much changed by spin–orbit coupling and by correlation, which are left out, so the figures for any edge that is made of them are only a rough guide.", "Coordinates of k are in the reciprocal axes of the conventional cell.", "The remaining notes are on the crystal's structure and ground state.", "The ground state's moments on uranium are the spins alone, without the orbital moments that spin–orbit coupling brings. The real moments on uranium, and their order, may be quite different, or they may vanish.", "In our tests on UO₂, CeO₂ and CeF₃, the gap in r²SCAN+U was about 1 to 3 eV too narrow (against the measured gaps in Chen and Kaltsoyannis, J. Phys. Chem. C 126, 11426, 2022; Lukens et al., Chemical Science, 2023; and Itoh et al., Journal of Luminescence, 2009).", "With spin–orbit coupling a gap in r²SCAN+U is usually too narrow, so it needn't be nearer the real one than the gap without.", "r²SCAN+U can choose the wrong magnetic order, or give one to a crystal that really has none."], "caution": "Some of these results are doubtful; see the notes after them.", "structure": {"cell": {"a": 5.652, "c": 17.553}, "sites": [["Ba", "6c", 0, 0, 0.2151], ["Be", "6c", 0, 0, 0.4181], ["U", "3a", 0, 0, 0], ["O", "18h", 0.1577, 0.8423, 0.5836]], "relaxed_in": "r²SCAN+U (U = 1 eV on uranium)", "starting_structure": "a calculated one from the Alexandria database"}, "values": {"electron_mass_mₑ": 3.3, "electron_masses_by_direction_mₑ": {"in the ab plane": 3.0, "along c": 4.3}, "electron_density_of_states_mass_mₑ": 4.5, "effective_density_of_conduction_states_at_300_K_per_cm3": 2.4e+20, "conduction_bottom_at": "zone-boundary point k = (0.5, 0, 0.5)", "distance_to_the_next_conduction_band_of_its_spin_eV": 0.16, "distance_to_the_conduction_bottom_of_the_other_spin_eV": 0.3, "hole_mass_mₑ": 7.4, "hole_masses_by_direction_mₑ": {"in the ab plane": 5.3, "along c": 38}, "hole_density_of_states_mass_mₑ": 4.1, "effective_density_of_valence_states_at_300_K_per_cm3": 2.1e+20, "valence_top_at": "zone-boundary point k = (0, 0, 1.5)", "distance_to_the_next_valence_band_of_its_spin_eV": 0.29, "distance_to_the_valence_top_of_the_other_spin_eV": 2.69}, "ground_state": {"method": "r²SCAN+U", "program": "dft", "energy_above_hull_meV_per_atom": 37, "magnetic_order": "ferromagnetic", "kind_of_order_is_decided_in_this_method": false}, "notes_on_the_results": {"notes": ["HSE06 puts the conduction bottom at Γ, so the electrons' masses may differ from these.", "The remaining notes are on the crystal's structure and ground state.", "The magnetic order is undecided, since the lowest states are too close to rank with confidence.", "The gap depends on the order: in r²SCAN+U and on the same k-points, another state, with opposed spins and no net moment, has a gap that is 0.19 eV wider."], "on_the_method": {"known_error": "We have no test on magnets or on bands as narrow as its electrons' and holes', whose masses depend strongly on the functional and the U, and whose real carriers often hop as small polarons."}}, "run_times": {"this_property": ["r²SCAN+U single point with band energies, 5 runs (11 atoms, 400 k-points, spin-polarised): from 7 s (bands at 13 k-points) to 35 s (bands at 320 k-points) on 16 vCPUs, summing to 1.9 min.", "BoltzTraP2, band interpolation and Boltzmann transport (11 atoms, 6 bands, 304 irreducible k-points): 7 s on 4 vCPUs (AMD EPYC).", "Together these used 30 vCPU-minutes."]}}